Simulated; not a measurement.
{"formula": "MgInGaTe4", "space_group": "I-4", "property": "band gap", "method": {"name": "HSE06, without phonons or spin–orbit coupling, but for the values that name the coupling", "program": "dft", "known_error": "In our tests on 150 semiconductors to which it gave 1 to 4 eV, HSE06 missed the measured gap by 0.3 eV on average, and was up to about 1 eV too narrow in ionic ones."}, "notes": ["The change that spin–orbit coupling makes to the gap is from HSE06 made self-consistent with it.", "In our tests on 16 gaps under 4 eV, HSE06 with the coupling was 0.2 eV narrower than measured on average, and it can be 1 eV narrower in an ionic crystal.", "Coordinates of k are in the reciprocal axes of the conventional cell."], "structure": {"cell": {"a": 6.189, "c": 12.177}, "sites": [["Mg", "2a", 0, 0, 0], ["In", "2c", 0, 0.5, 0.25], ["Ga", "2b", 0, 0, 0.5], ["Te", "8g", 0.2128, 0.2621, 0.6313]], "relaxed_in": "r²SCAN+rVV10", "starting_structure": "a calculated one, made by putting other elements into a structure from the Materials Project or the Crystallography Open Database and relaxing it with the learned potential PET-OMat"}, "values": {"band_gap_eV": 2.14, "gap_type": "indirect, but nearly direct", "valence_top_at": "Γ", "conduction_bottom_at": "zone-boundary point k = (0, 0, 1)", "least_direct_gap_eV": 2.16, "least_direct_gap_at": "Γ", "band_gap_with_spin_orbit_eV": 1.85, "gap_type_with_spin_orbit": "direct, or nearly so", "least_direct_gap_with_spin_orbit_eV": 1.85}, "ground_state": {"method": "r²SCAN+rVV10", "program": "dft", "energy_above_hull_meV_per_atom": 0, "band_gap_eV": 1.73, "band_gap_with_spin_orbit_eV": 1.48, "magnetic_order": "none"}, "run_times": {"this_property": ["HSE06 single point with band energies (7 atoms, 4×4×4 k-mesh, bands at 2 k-points): 24 s on 16 vCPUs (AMD EPYC).", "HSE06 single point (7 atoms, 16 k-points): 7 s on 16 vCPUs (Intel Xeon).", "HSE06+SOC single point (7 atoms, 16 k-points): 43 s on 16 vCPUs (AMD EPYC).", "Together these used 20 vCPU-minutes."]}}